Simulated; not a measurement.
{"material": "amorphous SiO₂/largely crystalline HfO₂ with an oxide layer of 50% Nb and 50% Sc", "family": "dipole layers between amorphous silica and largely crystalline hafnia", "design": {"dopant": "Sc", "codopant": "Nb", "share": 50}, "added_cations_1e14_per_cm2": {"Nb": 3.63, "Sc": 3.63}, "method": "Learned potentials made this structure. NEP89 quenched the two films, and PET-MAD relaxed them, and then, with every mass set to 25 u, melted the middle of the stack at 5000 K, held it at 3200 K for 4.5 ps, cooled it to 1400 K in 9 ps and then to 100 K, and relaxed it. r²SCAN at 500 eV (PAW, Γ point, dipole correction) then relaxed it for up to 12 steps, towards 0.12 eV/Å. Atoms tagged 0 stayed where the potentials put them, and those tagged 2 moved as one body. The undoped stacks' and crystalline oxides' values were calculated beforehand in the DFT code, with the same PAW files. A threshold shift is the vacuum step of a blank, which is the same stack with a layer of HfO₂, less this stack's.", "check_against_measurements": "This method missed its check: for six elements, differences between mean shifts were 0.32 V off, where 0.25 was allowed and predicting no change gives 0.44. That supports a large change's direction, and not its size. The other quantities are unchecked. No measured shift was compared for Nb. Measured with Sc alone, in other stacks: −0.05 V for a whole film of its oxide, with fixed charge taken out (Adachi et al., ECS Transactions 11(4), 157, 2007).", "limits": "There is no silicon channel, gate metal or fixed charge, and the layer was put at the interface by hand. The potentials have no explicit long-range electrostatics. PET-MAD's energies favour large dipoles more than r²SCAN's do, so it probably exaggerates differences between layers. The slab's free faces can set its gap. The melt's height is fixed by an assumed volume for each oxide, which the added thickness mostly repeats.", "note": "This is one small glass. Its step scatters from glass to glass by 0.6 to 1.2 V, depending on the layer, so only the mean of many is a prediction. A state's shares are as the DFT code divides it among the atoms, and another division would give other shares.", "zero_of_the_shifts": "The blank only adds HfO₂ to HfO₂, which should shift nothing, yet its vacuum step lies 0.26 ± 0.05 V from that of the stack with no layer, for an unknown cause. So the zero of these shifts is unsure by about that much, and those from the blank were mostly more negative than the measured ones. This layer's mean shift is negative from the blank and positive from the stack with no layer, so the calculation doesn't show which way it moves a threshold.", "threshold_shift_of_all_cells_V": {"mean": -0.1, "standard_error": 0.065, "cells": 128, "mean_from_the_stack_with_no_layer": 0.164}, "r2SCAN": {"vacuum_step_hafnia_less_silica_eV": -1.93, "slab_gap_eV": 3.484, "highest_filled_state_shares": {"Si": 0.02, "O": 0.95, "Hf": 0.02, "Sc": 0.01, "Nb": 0.0}, "lowest_empty_state_shares": {"Si": 0.0, "O": 0.31, "Hf": 0.03, "Sc": 0.02, "Nb": 0.63}, "threshold_shift_V": -0.152, "largest_force_left_eV_per_angstrom": 0.096, "dopants": {"Nb": {"effective_coordination_number": 4.15, "oxygen_bond_angstrom": 1.891, "share_of_its_oxygens_on_Si": 0.12, "share_of_its_oxygens_on_Hf": 0.41}, "Sc": {"effective_coordination_number": 5.17, "oxygen_bond_angstrom": 2.089, "share_of_its_oxygens_on_Si": 0.48, "share_of_its_oxygens_on_Hf": 0.33}}, "Si_O_Si_bridges": 43, "oxygens_on_one_Si": 10, "O_O_bonds": 0}, "structure_from_the_learned_potentials": {"cell_angstrom": [10.5, 10.5, 29.0], "elements": "Si Si Si O O Si O Si O O O O O Si O Si O Si O O O Si O O Si O O O O O Si Si Si O Si Si O Si O O O O Si O Si O O O O O Si Si O O O Si Si O O O Si O O Si O O O O O O O O Hf O O O Hf O O O O O O O O O O O Hf Hf O O O O Hf O Hf Hf Hf Hf Hf O O O O Hf O Hf O Hf Hf O O O O Hf O O Hf O Hf Hf Hf O O Hf Hf O Hf Hf O O O O Hf O O O O O O O O O O O O Sc Sc O O O O O O Nb O O O Sc O Sc Nb Nb Nb O O O", "tags": "100000100111101010100010000011111100110000011010001111111110111101101000122212212212222111111221112121211212122211211122211221112212212111221221111111111111111111111111", "positions_angstrom": [[4.918, 6.392, 11.643], [4.351, 6.326, 8.795], [2.448, 8.462, 7.946], [2.838, 4.144, 6.106], [7.627, 9.33, 5.248], [5.653, 1.527, 7.695], [5.128, 0.761, 9.0], [7.677, 0.293, 5.943], [6.146, 0.677, 6.376], [0.082, 3.975, 12.416], [8.285, 6.417, 12.494], [3.916, 6.384, 10.364], [5.749, 9.627, 13.601], [7.079, 5.138, 6.048], [7.808, 9.59, 11.317], [1.261, 4.443, 6.356], [1.892, 4.41, 10.504], [0.442, 7.311, 6.297], [4.269, 9.539, 10.867], [1.574, 8.473, 6.563], [0.241, 3.421, 5.555], [9.214, 2.897, 5.871], [8.142, 3.983, 11.455], [8.537, 1.519, 5.212], [8.112, 7.9, 5.878], [5.745, 7.101, 8.637], [7.882, 7.853, 7.499], [10.353, 6.924, 7.748], [10.117, 3.363, 9.978], [1.374, 1.278, 12.598], [0.058, 7.503, 9.233], [9.089, 9.927, 10.431], [7.668, 5.526, 11.3], [0.094, 6.07, 10.024], [7.291, 6.694, 8.488], [4.309, 4.074, 6.784], [6.278, 4.617, 16.291], [9.75, 8.93, 14.706], [3.362, 9.729, 8.294], [4.557, 2.524, 7.097], [8.149, 4.062, 5.487], [8.451, 0.153, 7.36], [8.473, 1.536, 8.229], [9.438, 8.597, 9.565], [3.864, 0.025, 9.659], [7.405, 5.312, 7.64], [1.47, 8.296, 9.244], [3.285, 7.091, 7.86], [7.002, 2.208, 8.299], [9.685, 7.836, 5.444], [4.463, 9.533, 12.526], [9.501, 3.148, 11.477], [7.965, 6.34, 9.902], [4.34, 5.925, 13.078], [1.852, 5.319, 13.262], [10.451, 0.563, 12.634], [2.84, 1.496, 11.997], [8.958, 0.873, 9.641], [0.179, 3.394, 18.217], [4.376, 4.826, 8.219], [1.699, 4.246, 12.096], [6.069, 5.326, 11.281], [2.944, 3.138, 12.347], [0.609, 4.59, 9.524], [0.984, 4.418, 7.976], [2.914, 1.168, 10.387], [3.916, 0.606, 12.775], [9.368, 2.627, 7.469], [8.109, 9.085, 14.448], [7.318, 6.586, 5.314], [1.026, 5.926, 5.718], [5.529, 4.662, 5.859], [1.24, 10.109, 19.632], [3.814, 6.612, 21.966], [6.301, 1.366, 23.725], [3.814, 10.111, 21.967], [6.713, 3.023, 19.605], [6.343, 6.612, 21.768], [1.096, 6.608, 21.789], [5.206, 4.878, 20.046], [6.3, 4.863, 23.722], [3.501, 1.358, 23.786], [5.223, 1.367, 20.094], [8.741, 8.36, 23.788], [1.055, 4.858, 23.745], [6.301, 8.368, 23.718], [9.07, 3.105, 21.973], [5.254, 3.137, 14.43], [6.572, 10.065, 19.709], [3.936, 8.403, 18.322], [2.834, 6.634, 18.129], [0.005, 4.878, 20.218], [6.075, 7.196, 14.777], [6.343, 10.119, 21.764], [2.352, 6.609, 23.368], [10.396, 10.039, 11.397], [1.381, 6.69, 19.681], [9.257, 4.846, 18.639], [10.188, 1.357, 22.268], [6.404, 9.604, 15.587], [7.594, 10.11, 23.353], [5.349, 6.58, 18.04], [1.097, 10.11, 21.787], [5.344, 10.116, 18.128], [2.556, 4.879, 19.907], [2.352, 3.108, 23.368], [8.521, 5.96, 15.286], [10.185, 4.857, 22.271], [7.744, 8.42, 19.554], [7.593, 6.61, 23.355], [2.352, 10.109, 23.369], [9.07, 10.108, 21.971], [10.49, 8.304, 20.096], [4.409, 8.612, 16.124], [6.345, 3.108, 21.765], [1.46, 3.131, 19.755], [2.706, 3.239, 17.886], [8.124, 3.22, 18.08], [7.593, 3.106, 23.354], [3.501, 8.359, 23.784], [4.932, 4.862, 22.249], [3.954, 4.943, 18.435], [6.603, 6.612, 19.645], [1.098, 3.103, 21.786], [3.816, 3.11, 21.969], [9.296, 8.264, 18.064], [3.959, 1.26, 18.374], [2.498, 1.396, 19.817], [4.931, 8.363, 22.247], [4.933, 1.361, 22.248], [2.45, 2.977, 15.089], [1.057, 8.36, 23.745], [8.739, 4.856, 23.786], [4.366, 1.492, 16.384], [10.186, 8.359, 22.27], [7.74, 4.845, 20.014], [10.498, 1.506, 20.084], [7.361, 8.405, 16.855], [1.057, 1.361, 23.745], [8.743, 1.356, 23.787], [10.474, 6.553, 18.204], [9.071, 6.609, 21.976], [3.5, 4.861, 23.783], [2.492, 8.416, 19.85], [3.463, 5.909, 15.501], [2.731, 10.107, 18.084], [7.982, 6.33, 18.014], [10.189, 5.757, 13.961], [9.472, 1.567, 18.234], [7.724, 1.158, 19.418], [10.274, 10.336, 14.049], [5.55, 7.841, 11.956], [10.371, 7.666, 13.92], [10.113, 10.117, 18.405], [0.07, 1.653, 16.416], [4.159, 7.367, 14.653], [9.354, 1.741, 12.251], [5.185, 8.299, 20.062], [6.957, 1.037, 15.89], [3.588, 4.3, 14.145], [9.992, 8.708, 16.268], [7.352, 8.332, 12.7], [7.061, 6.292, 16.225], [5.818, 2.56, 16.041], [1.116, 3.141, 16.32], [5.317, 3.076, 18.106], [0.185, 4.543, 15.589], [3.389, 8.533, 13.331]]}, "structure_after_r2SCAN": {"cell_angstrom": [10.5, 10.5, 29.0], "elements": "Si Si Si O O Si O Si O O O O O Si O Si O Si O O O Si O O Si O O O O O Si Si Si O Si Si O Si O O O O Si O Si O O O O O Si Si O O O Si Si O O O Si O O Si O O O O O O O O Hf O O O Hf O O O O O O O O O O O Hf Hf O O O O Hf O Hf Hf Hf Hf Hf O O O O Hf O Hf O Hf Hf O O O O Hf O O Hf O Hf Hf Hf O O Hf Hf O Hf Hf O O O O Hf O O O O O O O O O O O O Sc Sc O O O O O O Nb O O O Sc O Sc Nb Nb Nb O O O", "tags": "100000100111101010100010000011111100110000011010001111111110111101101000122212212212222111111221112121211212122211211122211221112212212111221221111111111111111111111111", "positions_angstrom": [[4.997, 6.556, 11.616], [4.351, 6.326, 8.795], [2.448, 8.462, 7.946], [2.838, 4.144, 6.106], [7.627, 9.33, 5.248], [5.653, 1.527, 7.695], [5.177, 0.716, 8.983], [7.677, 0.293, 5.943], [6.146, 0.677, 6.376], [0.185, 4.096, 12.41], [8.378, 6.564, 12.473], [3.955, 6.435, 10.378], [5.832, 9.823, 13.562], [7.079, 5.138, 6.048], [7.888, 9.683, 11.33], [1.261, 4.443, 6.356], [1.934, 4.452, 10.443], [0.442, 7.311, 6.297], [4.22, 9.617, 10.886], [1.574, 8.473, 6.563], [0.241, 3.421, 5.555], [9.214, 2.897, 5.871], [8.206, 4.109, 11.549], [8.537, 1.519, 5.212], [8.112, 7.9, 5.878], [5.745, 7.101, 8.637], [7.882, 7.853, 7.499], [10.353, 6.924, 7.748], [10.116, 3.437, 9.994], [1.445, 1.516, 12.424], [0.064, 7.529, 9.228], [9.158, 9.992, 10.429], [7.731, 5.638, 11.321], [0.117, 6.11, 10.04], [7.291, 6.694, 8.488], [4.309, 4.074, 6.784], [6.521, 4.937, 16.238], [9.9, 9.177, 14.61], [3.362, 9.729, 8.294], [4.557, 2.524, 7.097], [8.149, 4.062, 5.487], [8.451, 0.153, 7.36], [8.473, 1.536, 8.229], [9.477, 8.65, 9.571], [3.871, 0.061, 9.629], [7.405, 5.312, 7.64], [1.482, 8.302, 9.245], [3.285, 7.091, 7.86], [7.002, 2.208, 8.299], [9.685, 7.836, 5.444], [4.52, 9.72, 12.517], [9.561, 3.276, 11.512], [8.009, 6.38, 9.886], [4.444, 6.169, 13.087], [1.977, 5.492, 13.153], [10.563, 0.73, 12.559], [2.943, 1.68, 11.896], [9.01, 0.917, 9.627], [0.418, 3.727, 18.121], [4.376, 4.826, 8.219], [1.796, 4.366, 12.043], [6.132, 5.452, 11.325], [3.094, 3.31, 12.28], [0.619, 4.633, 9.512], [0.984, 4.418, 7.976], [2.996, 1.293, 10.3], [3.985, 0.793, 12.725], [9.368, 2.627, 7.469], [8.262, 9.38, 14.379], [7.318, 6.586, 5.314], [1.026, 5.926, 5.718], [5.529, 4.662, 5.859], [1.494, 10.471, 19.519], [4.102, 6.976, 21.858], [6.589, 1.73, 23.617], [4.102, 10.476, 21.86], [6.96, 3.396, 19.496], [6.632, 6.977, 21.66], [1.384, 6.972, 21.682], [5.478, 5.23, 19.915], [6.588, 5.228, 23.615], [3.79, 1.722, 23.678], [5.483, 1.716, 19.988], [9.029, 8.724, 23.681], [1.344, 5.223, 23.638], [6.589, 8.733, 23.61], [9.359, 3.469, 21.866], [5.483, 3.464, 14.347], [6.819, 10.427, 19.597], [4.184, 8.767, 18.225], [3.094, 7.004, 18.034], [0.287, 5.232, 20.112], [6.277, 7.443, 14.687], [6.631, 10.483, 21.656], [2.641, 6.973, 23.261], [10.475, 10.148, 11.377], [1.653, 7.044, 19.573], [9.517, 5.2, 18.546], [10.476, 1.721, 22.161], [6.582, 9.938, 15.53], [7.882, 10.474, 23.245], [5.622, 6.923, 17.93], [1.386, 10.474, 21.68], [5.596, 10.472, 17.999], [2.835, 5.229, 19.773], [2.641, 3.472, 23.261], [8.746, 6.285, 15.242], [10.474, 5.221, 22.163], [7.996, 8.79, 19.455], [7.882, 6.974, 23.248], [2.641, 10.474, 23.262], [9.358, 10.472, 21.864], [10.756, 8.664, 19.993], [4.632, 8.869, 16.072], [6.634, 3.472, 21.658], [1.725, 3.49, 19.642], [2.944, 3.573, 17.766], [8.363, 3.583, 17.99], [7.882, 3.47, 23.247], [3.789, 8.723, 23.677], [5.22, 5.226, 22.142], [4.21, 5.297, 18.285], [6.863, 6.972, 19.543], [1.386, 3.468, 21.679], [4.104, 3.475, 21.862], [9.546, 8.602, 17.977], [4.207, 1.621, 18.267], [2.762, 1.76, 19.719], [5.219, 8.727, 22.139], [5.221, 1.726, 22.141], [2.613, 3.176, 14.986], [1.345, 8.725, 23.638], [9.028, 5.22, 23.679], [4.619, 1.829, 16.276], [10.475, 8.724, 22.163], [8.016, 5.208, 19.929], [10.762, 1.852, 19.979], [7.551, 8.747, 16.783], [1.345, 1.725, 23.638], [9.031, 1.72, 23.68], [10.733, 6.901, 18.116], [9.359, 6.973, 21.869], [3.788, 5.225, 23.676], [2.748, 8.78, 19.752], [3.72, 6.078, 15.524], [2.976, 10.468, 17.983], [8.244, 6.693, 17.942], [10.322, 6.001, 13.84], [9.696, 1.909, 18.142], [7.97, 1.513, 19.313], [10.501, 10.566, 14.011], [5.65, 7.998, 11.89], [10.456, 7.91, 13.779], [10.365, 10.461, 18.285], [0.204, 2.003, 16.306], [4.347, 7.574, 14.645], [9.407, 1.86, 12.256], [5.448, 8.663, 19.955], [7.207, 1.352, 15.792], [3.738, 4.508, 14.067], [10.202, 8.949, 16.16], [7.425, 8.457, 12.728], [7.28, 6.624, 16.169], [6.081, 2.89, 15.941], [1.305, 3.446, 16.221], [5.559, 3.405, 18.004], [0.409, 4.863, 15.496], [3.492, 8.717, 13.372]]}, "run_times": ["melt and quench of 2 cells with the learned potential PET-MAD, 64 runs (168 atoms): 2,104 to 5,550 s each on 4 vCPUs (AMD EPYC, Intel Xeon).", "r²SCAN relaxation, 128 runs (168 atoms): 101 to 1,248 s each on 16 vCPUs (AMD EPYC, Intel Xeon).", "HSE06 single point, 4 runs (168 atoms): 422 to 907 s each on 16 vCPUs (AMD EPYC, Intel Xeon)."]}